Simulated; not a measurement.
{"formula": "HoScS3", "space_group": "Pnma", "property": "dielectric response", "method": {"name": "r²SCAN perturbation theory, at 0 K", "program": "our DFT code", "known_error": "In our tests against measurements, in r²SCAN, electronic permittivities over 5, in transition metals' compounds, were typically 16% too high (12 crystals), and static ones from 20 to 40 were 16% off (20, mostly measured at room temperature), but no tested crystal had 4f in the core without being an oxide."}, "notes": ["The indices and the reflectance, at normal incidence, hold well below the gap and above the vibrations, and the polarisability is by Clausius and Mossotti's relation. A single permittivity is a mean over directions, and the single index and the reflectance follow from the mean electronic permittivity. The principal indices are listed lowest first, and the birefringence is their spread.", "Tensors have x along a and y in the plane of a and b, and a Born tensor is that of the atom at its site's listed position, with a row for each direction of the field. An element's sites are numbered in the structure's order.", "The listed frequencies are harmonic, at Γ and transverse, with each degenerate set given once. Stability away from Γ wasn't calculated.", "The remaining notes are on the crystal's structure and ground state.", "Ho is calculated as trivalent, with its 4f electrons held in the core, so their moment and levels are left out. Its PAW file is pslibrary's, regenerated with an added f projector that was set by agreement with VASP.", "The gap in r²SCAN is usually too narrow, but the 4f levels that are left out, above all Pr's and Tb's, can really lie inside a wide gap, and make the real one narrower still."], "structure": {"cell": {"a": 6.975, "b": 9.511, "c": 6.353}, "sites": [["Ho", "4c", 0.1008, 0.25, 0.4585], ["Sc", "4a", 0, 0, 0], ["S", "4c", 0.4504, 0.25, 0.6467], ["S", "8d", 0.1843, 0.5722, 0.6761]], "relaxed_in": "r²SCAN", "starting_structure": "a calculated one from the Materials Project"}, "values": {"static_permittivity": 20.1, "electronic_permittivity": 7.25, "ionic_permittivity": 12.9, "refractive_index": 2.69, "principal_refractive_indices": [2.66, 2.674, 2.744], "birefringence": 0.084, "reflectance_below_the_gap": 0.21, "electronic_polarisability_Å3_per_formula_unit": 17.0, "static_permittivity_tensor": [[20.0, 0, 0], [0, 20.8, 0], [0, 0, 19.5]], "electronic_permittivity_tensor": [[7.53, 0, 0], [0, 7.15, 0], [0, 0, 7.08]], "born_charges_e": [{"site": "Ho", "mean": 3.97, "tensor": [[4.44, 0, 0.01], [0, 3.51, 0], [0.16, 0, 3.95]]}, {"site": "Sc", "mean": 4.17, "tensor": [[4.44, -0.15, -0.08], [-0.09, 4.08, -0.1], [0.52, 0.46, 4.0]]}, {"site": "S1", "mean": -2.73, "tensor": [[-2.22, 0, -0.8], [0, -3.35, 0], [-0.56, 0, -2.63]]}, {"site": "S2", "mean": -2.7, "tensor": [[-3.33, 0.23, 0.61], [0.22, -2.12, -0.13], [0.51, -0.15, -2.66]]}], "infrared_active_frequencies_cm-1": [82, 88, 105, 110, 112, 129, 154, 176, 179, 184, 185, 205, 215, 218, 240, 262, 273, 290, 294, 302, 304, 315, 315, 330, 333], "permittivity_that_each_adds": [0.02, 0.01, 1.21, 0.48, 1.08, 0.21, 0.86, 1.66, 1.42, 0.27, 0.06, 0.33, 0.17, 0.12, 1.87, 0.5, 0.53, 0.56, 0.23, 0.11, 0.08, 0.03, 0.56, 0.04, 0.46], "other_optical_frequencies_cm-1": [25, 63, 68, 76, 77, 99, 110, 120, 142, 146, 167, 170, 174, 184, 185, 206, 208, 225, 255, 257, 270, 272, 274, 276, 287, 289, 302, 306, 324, 325, 357, 362], "highest_polar_longitudinal_frequency_cm-1": 404}, "ground_state": {"method": "r²SCAN", "program": "our DFT code", "energy_above_hull_meV_per_atom": 9, "magnetic_order_without_4f_moments": "none"}, "notes_on_the_results": {"notes": ["Of the 12.9 that the ions add to the mean permittivity, 1.87 comes from the vibration at 240 cm⁻¹ (kinetic energy 50% Sc and 46% S), 1.66 from that at 176 cm⁻¹ (65% S and 34% Sc) and 1.42 from that at 179 cm⁻¹ (53% Sc and 46% S). The lowest vibration that adds 0.1 or more is at 105 cm⁻¹ (42% S, 36% Ho and 23% Sc), and adds 1.21. The polar vibrations' mean frequency, weighted by what each adds and taken over inverse squares, is 165 cm⁻¹.", "The lowest optical vibration's kinetic energy is 60% Ho and 31% S, and the highest one's 100% S.", "The structure's symmetry forbids piezoelectricity.", "The remaining notes are on the crystal's structure and ground state.", "The crystal's relaxation began in space group Pna2_1 with 20 atoms in the primitive cell, and ended within 0.03 Å of the higher symmetry of space group Pnma."]}, "run_times": {"this_property": ["Our DFT code, r²SCAN DFPT Γ-point phonons, permittivity and Born charges with their ground state (20 atoms, 36 k-points, 384-point k-mesh for the field's response in a reduced basis): 12 min on 16 vCPUs (AMD EPYC)."]}}